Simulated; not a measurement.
{"formula": "Ba2MgSi2O7", "space_group": "P-42_1m", "property": "pair of antisites", "of": {"defect": "Mg and Si on each other's sites", "charge": 0}, "method": {"name": "r²SCAN supercell, relaxed in a fixed cell", "program": "dft", "known_error": "It wasn't checked against measurement; in our tests larger cells changed it by up to 0.52 eV, and may change it by more where the two atoms aren't neighbours or leave their sites."}, "notes": ["Two nearby atoms of unlike elements, from among Ba, Mg and Si, were exchanged in a supercell of 96 atoms that repeats every 11.6 Å, and all atoms were relaxed in the fixed cell.", "Only the neutral defect was calculated, though in a crystal with a gap a charged one may cost less.", "The remaining notes are on the crystal's structure and ground state.", "The gap in r²SCAN is typically 20 to 30% too narrow, by our tests."], "structure": {"cell": {"a": 8.214, "c": 5.424}, "sites": [["Ba", "4e", 0.1648, 0.6648, 0.4899], ["Mg", "2a", 0, 0, 0], ["Si", "4e", 0.3629, 0.8629, 0.0448], ["O", "2c", 0, 0.5, 0.8616], ["O", "4e", 0.3593, 0.8593, 0.7487], ["O", "8f", 0.0778, 0.1944, 0.8226]], "relaxed_in": "r²SCAN", "starting_structure": "a calculated one from the Materials Project"}, "values": {"energy_to_exchange_two_nearby_atoms_eV": 2.95}, "ground_state": {"method": "r²SCAN", "program": "dft", "energy_above_hull_meV_per_atom": 0, "magnetic_order": "none"}, "notes_on_the_results": {"notes": ["The cheapest pair is Mg–Si (3.20 Å), whose exchange takes 2.95 eV.", "The mean distance to the atoms that were nearest to each site goes from 1.97 to 1.66 Å with Si on Mg's site (4 O) and from 1.64 to 1.96 Å with Mg on Si's site (4 O, which end at 1.89 to 2.09 Å). The distances that shorten by 0.4 Å or more, to under 3.6 Å, are 4 O–O from 3.10 to 2.64 Å and 2 O–O from 3.44 to 2.83 Å.", "The crystal's gap in r²SCAN is 5.20 eV, and the swap leaves 8.0 electrons in it, about 0.8 eV above the valence band (from 0.6 to 1.0 eV in this cell). Further filled levels lie up to about 0.3 eV above the valence band.", "A learned potential (PET-OMat) gave DFT its first guesses, and found no other low minimum by pushing the atoms around this pair, leaving aside any in which it goes back. Also relaxed: Ba–Mg (4.06 Å), 0.47 eV higher; Ba–Mg (4.13 Å), 0.52 eV higher. Further pairs were relaxed only with that potential, which puts Ba–Si (3.79 Å), Ba–Si (3.55 Å), Ba–Si (3.82 Å) and Ba–Si (3.34 Å) higher, though it can misrank them."]}, "run_times": {"this_property": ["The learned potential PET-OMat, relaxations of a supercell with an antisite pair (96 atoms, 7 defect positions): 3.6 min on 16 vCPUs (AMD EPYC).", "r²SCAN relaxation in a fixed cell, 4 runs (96 atoms, 9 k-points, 5 steps): 30 to 69 s each on 16 vCPUs, summing to 3.0 min.", "r²SCAN single point, 7 runs (96 atoms): from 36 s (9 k-points, spin-polarised) to 1.7 min (16 k-points) on 16 vCPUs, summing to 6.3 min.", "r²SCAN single point, 2 runs (24 atoms): 9 s (36 k-points) and 16 s (64 k-points) on 4 vCPUs.", "Together these used 3.5 vCPU-hours.", "Its runs, timed or not, include those on the perfect crystal."]}}